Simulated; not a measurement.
{"subject": "Diffusion of one Ir adatom at an A step (with a square microfacet) of Cu(111)", "series": ["Adatoms at an A step (with a square microfacet) of Cu(111), in which the adatom changes", "Ir adatoms at an A step (with a square microfacet) of metals' close-packed faces, in which the substrate's metal changes"], "substrate": "The cell has Cu₈₀ and one adatom, in 10.07 × 10.38 Å at 90°, and is 23.7 Å high. It was cut from the fcc crystal (a = 3.561 Å in r²SCAN+rVV10), with close-packed rows along x, and its lowest 40 atoms are held. The slab is the vicinal (3 2 2) face, whose straight steps have no kinks and lie only four or five rows apart. The clean slab was relaxed in each semilocal method, also from one random shake, which found nothing lower by over 0.02 eV. No other reconstruction was tried, whatever the real face does.", "method": {"r²SCAN+rVV10": "Plane-wave PAW in the DFT code, with a cutoff of 570 eV (the middle of a smooth one), 3 × 3 k-points centred on Γ, Gaussian smearing of 0.15 eV extrapolated to zero, and a dipole correction. Spin is collinear, with a free moment. Each site and saddle is converged to 0.03 eV/Å on DFT's own forces, and each saddle's DFT curvature along its path is negative or nearly zero, unless a doubt says otherwise. Forces had an SCF tolerance of 1e-6 eV an atom, which is looser than the default. Each energy had the default, and the program's search for lower electronic states.", "PBEsol": "Converged in the same way at its own lattice constant (+0.1%), with a cutoff of 420 eV. Its points began at r²SCAN+rVV10's, and it had no search of its own for other sites or paths.", "RPBE": "Converged in the same way at its own lattice constant (+3.2%), with a cutoff of 420 eV. Its points began at r²SCAN+rVV10's, and it had no search of its own for other sites or paths.", "search": "The learned potential PET-MAD-S v1.6.0, corrected to this case's 35 r²SCAN+rVV10 points, proposed the structures. From 18 unlike places it found 5 sites and traced 5 paths between sites, and 3 exchanges with one surface atom, of which DFT followed the lowest if it came within about 0.6 eV of the hops. Every energy here is DFT's, but which sites a saddle joins, and the stability of each point in other directions, rest on that corrected potential.", "left_out": "The energies have no zero-point or thermal part, and no spin–orbit coupling. The cell is neutral, and the surface has no defects but those named."}, "known_errors": ["Against 5 measured barriers along steps, r²SCAN+rVV10's median error is 35% (0.27 eV), and against 10 measured Ehrlich–Schwoebel barriers it is 0.15 eV (120% of their mean size), with 0.68 eV the worst. PBEsol's are 39% and 136%, and RPBE's 30% and 98%. Always guessing the median measured value would err by 18% and 0.05 eV (44%), so both miss our marks. It was noticed afterwards that one measured descent probably counts from a trap at the step's brink. Counted so, r²SCAN+rVV10's median error falls to 0.10 eV (85%), which still misses. Real steps have kinks, at which descent can be easier. On flat faces, mostly of metals, r²SCAN+rVV10's barriers have a median error of 26% against 87 measurements, which misses our mark of 20%.", "Against 26 measured adsorption energies of metal atoms, nearly all on metals, r²SCAN+rVV10's median error is 26% (0.53 eV; always guessing the measured median gives 15%), and it binds too strongly in 21. That misses our mark of 10%.", "A harder search from other starts, begun on another potential, was made for 7 random cases of this sort (1 slower one had not ended, and may do worse). It changed none of 27 barriers by over 0.03 eV, and 1 more had a value in only one of the searches. Rearranged structures are only met by chance, and it met one over 0.1 eV below the usual search's lowest in none of those cases.", "In 4 random cases at steps, one more layer with a finer k-mesh and more vacuum changed barriers by a mean of 0.02 eV (4% of their mean size) and at most 0.05 eV, and adsorption energies by a mean of 0.01 eV (1% or less of their mean size) and at most 0.01 eV. It changed one case's Ehrlich–Schwoebel barriers by more, from +0.09 to -0.06 eV by a hop, and from -0.07 to -0.16 by exchange. Wider terraces weren't tried. "], "meanings": "An adsorption energy is from the clean slab and the free atom, and is negative where the atom binds. The terrace's hop runs along the step, between the first and second rows behind the edge's own. A barrier for descending counts from the lowest site at the brink, or from the terrace's if the brink has none. An Ehrlich–Schwoebel barrier is the descent's saddle less that of the terrace's hop. In an exchange the adatom takes the place of an atom of the edge, and pushes it out to the step's foot. Exchange on the terrace and along the foot isn't covered, though on some (100) faces it is the terrace's easier move.", "doubts": ["Some of these results are doubtful; see the notes after them."], "energies_eV": {"barrier for hopping on the terrace": {"PBEsol": 0.149, "RPBE": 0.145}, "barrier for hopping along the step's foot": {"r²SCAN+rVV10": 0.624, "PBEsol": 0.626, "RPBE": 0.581}, "barrier for descending by a hop": {"r²SCAN+rVV10": 1.211, "PBEsol": 1.461, "RPBE": 1.174}, "Ehrlich–Schwoebel barrier, by a hop": {"r²SCAN+rVV10": 0.875, "PBEsol": 1.107, "RPBE": 0.836}, "barrier for descending by exchange": {"r²SCAN+rVV10": 0.017, "PBEsol": 0.024, "RPBE": 0.032}, "Ehrlich–Schwoebel barrier, by exchange": {"r²SCAN+rVV10": -0.319, "PBEsol": -0.33, "RPBE": -0.305}, "adsorption energy at the step's foot": {"r²SCAN+rVV10": -5.714, "PBEsol": -6.421, "RPBE": -4.841}, "adsorption energy in the rearranged structure": {"r²SCAN+rVV10": -6.531}}, "agreement_between_methods": ["The barrier for hopping along the step's foot spans 0.045 eV among these 3 methods, or 7% of their mean size.", "The adsorption energy at the step's foot spans 1.580 eV among these 3 methods, or 28% of their mean size.", "Of descent by a hop and descent by exchange, descent by exchange is lower in r²SCAN+rVV10, PBEsol and RPBE.", "They agree on the sign of each energy that more than one of them gives."], "rates_per_second": {"about": "At 25, 100, 250 and 400 °C, for crossing one copy of that saddle from the site that its barrier counts from, by transition-state theory with no tunnelling or recrossing. Every method takes r²SCAN+rVV10's prefactors, which treat the adatom alone, on a held slab, as a quantum harmonic oscillator. The prefactors haven't been checked against measurements, and an error of 0.1 eV in a barrier changes a rate 49-fold at 25 °C and 5.6-fold at 400 °C.", "hopping on the terrace": {"prefactor": "2.1e12, 2.1e12, 2.1e12, 2.1e12 (from vibrations of 1.7, 3.0 and 4.6 THz at the site, and 2.6 and 4.3 THz across the saddle)", "note": "The barrier is under 3 kT from 400 °C in r²SCAN+rVV10, PBEsol and RPBE. The motion is then no longer by separate hops, and the rate is only a scale.", "r²SCAN+rVV10": "1.0e10, 2.9e10, 9.8e10, 1.9e11", "PBEsol": "6.3e9, 2.0e10, 7.5e10, 1.6e11", "RPBE": "7.3e9, 2.3e10, 8.2e10, 1.7e11", "fastest_over_slowest": "1.6, 1.5, 1.3, 1.2"}, "hopping along the step's foot": {"prefactor": "2.9e12, 2.9e12, 2.9e12, 2.9e12 (from vibrations of 2.9, 3.5 and 4.0 THz at the site, and 3.3 and 4.4 THz across the saddle)", "r²SCAN+rVV10": "8.2e1, 1.1e4, 2.8e6, 6.1e7", "PBEsol": "7.6e1, 1.0e4, 2.7e6, 5.9e7", "RPBE": "4.4e2, 4.1e4, 7.3e6, 1.3e8", "fastest_over_slowest": "5.8, 4.1, 2.7, 2.2"}, "descending by a hop": {"prefactor": "2.9e12, 2.9e12, 2.9e12, 2.9e12 (from vibrations of 2.2, 3.3 and 4.4 THz at the site, and 2.8 and 4.1 THz across the saddle)", "r²SCAN+rVV10": "9.9e-9, 1.3e-4, 6.2e0, 2.5e3", "PBEsol": "5.9e-13, 5.4e-8, 2.4e-2, 3.3e1", "RPBE": "4.2e-8, 4.0e-4, 1.4e1, 4.7e3", "fastest_over_slowest": "7.1e4, 7.5e3, 5.8e2, 1.4e2"}, "descending by exchange": {"prefactor": "2.1e12, 2.1e12, 2.1e12, 2.1e12 (assumed to be that for hopping on the terrace, so these rates may be tenfold off or more)", "note": "The barrier is under 3 kT from 25 °C in r²SCAN+rVV10, PBEsol and RPBE. The motion is then no longer by separate hops, and the rate is only a scale.", "r²SCAN+rVV10": "1.1e12, 1.2e12, 1.4e12, 1.5e12", "PBEsol": "8.1e11, 9.8e11, 1.2e12, 1.4e12", "RPBE": "5.9e11, 7.6e11, 1.0e12, 1.2e12", "fastest_over_slowest": "1.8, 1.6, 1.4, 1.3"}}, "sites_and_saddles_in_r²SCAN+rVV10": {"terrace site": {"nearest_neighbours_A": "2 Cu at 2.33, 1 Cu at 2.54, 1 Cu at 2.60", "distance_beyond_the_edge's_row_A": -4.22, "height_over_the_edge's_row_A": 1.81, "most_displaced_atom_of_the_slab": "Cu, by 0.22 Å", "adatom's_Bader_charge_e": -0.45, "adatom's_Hirshfeld_moment_muB": 0.63, "cell's_moment_muB": 0.63, "change_in_the_work_function_eV": -0.15, "atoms_around_the_adatom_A": "Ir 0.00 0.00 0.00; Cu 1.43 -0.31 -1.81; Cu -1.43 -0.31 -1.81; Cu 0.00 -2.28 -1.12; Cu 0.00 1.76 -1.91; Cu 2.54 -2.41 -1.27; Cu -2.54 -2.41 -1.27; Cu 2.54 1.84 -2.12; Cu -2.54 1.84 -2.12; Cu 0.00 0.00 -3.86"}, "saddle on the terrace": {"nearest_neighbours_A": "1 Cu at 2.34, 1 Cu at 2.37, 1 Cu at 2.40", "distance_beyond_the_edge's_row_A": -2.8, "height_over_the_edge's_row_A": 1.85, "most_displaced_atom_of_the_slab": "Cu, by 0.18 Å", "adatom's_Bader_charge_e": -0.41, "adatom's_Hirshfeld_moment_muB": 1.06, "cell's_moment_muB": 1.08, "change_in_the_work_function_eV": -0.19, "adatom's_rough_share_of_the_motion_along_the_path": 0.61, "atoms_around_the_adatom_A": "Ir 0.00 0.00 0.00; Cu -1.20 -1.12 -1.66; Cu 0.23 1.17 -2.05; Cu 1.51 -1.01 -1.56; Cu -2.28 1.07 -1.95; Cu 0.19 -3.05 -1.21; Cu 2.73 1.10 -2.02; Cu 0.19 -0.76 -3.75; Cu -3.63 -1.05 -1.61; Cu -2.37 -3.21 -1.26; Cu -1.06 3.22 -2.45"}, "site at the brink": {"energy_over_the_terrace_site_eV": -0.2, "nearest_neighbours_A": "1 Cu at 2.33, 1 Cu at 2.34, 1 Cu at 2.49, 1 Cu at 2.53", "distance_beyond_the_edge's_row_A": -0.86, "height_over_the_edge's_row_A": 1.65, "most_displaced_atom_of_the_slab": "Cu, by 0.55 Å", "adatom's_Bader_charge_e": -0.5, "adatom's_Hirshfeld_moment_muB": 0.24, "cell's_moment_muB": 0.21, "change_in_the_work_function_eV": -0.07, "atoms_around_the_adatom_A": "Ir 0.00 0.00 0.00; Cu -0.67 -1.68 -1.47; Cu 0.89 1.10 -1.87; Cu -1.63 0.85 -1.68; Cu 1.89 -1.06 -1.30; Cu -3.04 -1.17 -1.40; Cu 0.77 -0.98 -3.49; Cu -0.45 3.06 -2.22; Cu 3.34 0.95 -1.80; Cu -1.72 -0.98 -3.52; Cu -0.46 1.18 -3.94"}, "saddle of the descent by a hop": {"energy_over_the_terrace_site_eV": 1.011, "nearest_neighbours_A": "2 Cu at 2.33", "distance_beyond_the_edge's_row_A": 1.06, "height_over_the_edge's_row_A": 1.6, "most_displaced_atom_of_the_slab": "Cu, by 0.10 Å", "adatom's_Bader_charge_e": -0.29, "adatom's_Hirshfeld_moment_muB": 1.59, "cell's_moment_muB": 1.61, "change_in_the_work_function_eV": -0.02, "adatom's_rough_share_of_the_motion_along_the_path": 0.93, "atoms_around_the_adatom_A": "Ir 0.00 0.00 0.00; Cu -1.36 0.70 -1.76; Cu 1.36 0.70 -1.76; Cu 0.00 2.77 -2.09; Cu -1.26 -1.23 -3.34; Cu 1.26 -1.23 -3.34; Cu 0.00 0.91 -3.84"}, "saddle of the descent by exchange": {"energy_over_the_terrace_site_eV": -0.183, "nearest_neighbours_A": "1 Cu at 2.32, 1 Cu at 2.37, 1 Cu at 2.44, 1 Cu at 2.58", "distance_beyond_the_edge's_row_A": -0.78, "height_over_the_edge's_row_A": 1.54, "most_displaced_atom_of_the_slab": "Cu, by 0.78 Å", "adatom's_Bader_charge_e": -0.5, "adatom's_Hirshfeld_moment_muB": 0.12, "cell's_moment_muB": 0.11, "change_in_the_work_function_eV": -0.04, "adatom's_rough_share_of_the_motion_along_the_path": 0.33}, "site at the step's foot": {"nearest_neighbours_A": "2 Cu at 2.42, 2 Cu at 2.45, 1 Cu at 2.49", "distance_beyond_the_edge's_row_A": 2.14, "height_over_the_edge's_row_A": -0.04, "most_displaced_atom_of_the_slab": "Cu, by 0.10 Å", "adatom's_Bader_charge_e": -0.52, "adatom's_Hirshfeld_moment_muB": 0.0, "change_in_the_work_function_eV": 0.03, "atoms_around_the_adatom_A": "Ir 0.00 0.00 0.00; Cu -1.33 0.16 -2.02; Cu 1.34 0.16 -2.02; Cu -1.30 2.05 -0.32; Cu 1.30 2.05 -0.32; Cu 0.00 -1.96 -1.52; Cu 0.00 2.30 -2.45; Cu -2.52 -1.97 -1.54; Cu 2.52 -1.97 -1.54; Cu 0.00 0.50 -4.17"}, "saddle along the step's foot": {"energy_over_the_terrace_site_eV": -0.719, "nearest_neighbours_A": "1 Cu at 2.32, 1 Cu at 2.45, 2 Cu at 2.47", "distance_beyond_the_edge's_row_A": 2.56, "height_over_the_edge's_row_A": -0.12, "most_displaced_atom_of_the_slab": "Cu, by 0.28 Å", "adatom's_Bader_charge_e": -0.49, "adatom's_Hirshfeld_moment_muB": 0.0, "change_in_the_work_function_eV": 0.0, "adatom's_rough_share_of_the_motion_along_the_path": 0.73, "atoms_around_the_adatom_A": "Ir 0.00 0.00 0.00; Cu 0.00 0.65 -2.23; Cu 0.00 2.42 -0.39; Cu 1.27 -1.54 -1.47; Cu -1.27 -1.54 -1.47; Cu -2.49 0.57 -1.88; Cu 2.49 0.57 -1.88; Cu -2.50 2.48 -0.33; Cu 2.50 2.48 -0.33; Cu 0.00 -3.67 -1.13; Cu 1.27 2.76 -2.47; Cu -1.27 2.76 -2.47; Cu 0.00 -1.23 -3.74"}, "rearranged structure": {"energy_over_the_terrace_site_eV": -2.16, "nearest_neighbours_A": "2 Cu at 2.49, 1 Cu at 2.50, 1 Cu at 2.51, 1 Cu at 2.52, 2 Cu at 2.53, 1 Cu at 2.55", "distance_beyond_the_edge's_row_A": 0.06, "height_over_the_edge's_row_A": 0.03, "most_displaced_atom_of_the_slab": "Cu, by 2.54 Å, with its neighbours 1 Cu at 2.39, 1 Cu at 2.42, 1 Cu at 2.46, 1 Ir at 2.49, 1 Cu at 2.50 Å", "adatom's_Bader_charge_e": -0.61, "adatom's_Hirshfeld_moment_muB": 0.0, "change_in_the_work_function_eV": 0.03, "atoms_around_the_adatom_A": "Ir 0.00 0.00 0.00; Cu -1.27 -2.11 0.36; Cu -1.27 0.26 -2.13; Cu 1.27 0.26 -2.13; Cu -1.26 2.13 -0.35; Cu 2.52 0.05 0.00; Cu 1.27 2.16 -0.34; Cu 0.04 -1.90 -1.66; Cu -2.54 0.01 0.03; Cu 0.00 2.42 -2.52; Cu 2.53 -1.88 -1.59; Cu -2.57 -1.90 -1.64"}}, "clean_surface": {"work_function_eV": {"r²SCAN+rVV10": 4.75, "PBEsol": 4.77, "RPBE": 4.43}}, "free_atom": {"moment_muB": {"r²SCAN+rVV10": 3.0, "PBEsol": 3.0, "RPBE": 3.0}}, "notes_on_the_results": {"doubts": ["The search met a structure in which the atom has gone beneath the surface, or displaced or reacted with its atoms, and which is 0.82 eV lower in r²SCAN+rVV10. So any barriers are those of a metastable adatom. In r²SCAN+rVV10 that structure is the exchange's end."]}, "run_times": ["r²SCAN+rVV10 relaxation of a bulk metal in the DFT code (1 atoms): 8 s on 8 vCPUs (AMD EPYC).", "r²SCAN+rVV10 relaxation of a clean slab (80 atoms): 405 s on 16 vCPUs (AMD EPYC).", "search for sites and paths on the learned potential PET-MAD-S v1.6.0 (81 atoms): 411 s on 8 vCPUs (Intel Xeon).", "r²SCAN+rVV10 single points that steer the search in the DFT code, 8 runs (81 atoms): 206 to 1,304 s each on 16 vCPUs (AMD EPYC, Intel Xeon).", "search for sites and paths on the learned potential PET-MAD-S v1.6.0, corrected to the DFT points so far, 4 runs (81 atoms): 320 to 767 s each on 8 vCPUs (AMD EPYC, Intel Xeon).", "r²SCAN+rVV10 points that settle a minimum, and its search for lower states, in the DFT code, 4 runs (81 atoms): 806 to 1,677 s each on 16 vCPUs (AMD EPYC, Intel Xeon).", "r²SCAN+rVV10 points that settle a saddle, and its search for lower states, in the DFT code, 5 runs (81 atoms): 1,271 to 2,945 s each on 16 vCPUs (AMD EPYC, Intel Xeon).", "r²SCAN+rVV10 single point of a clean slab, with the search for lower states, in the DFT code (80 atoms): 914 s on 16 vCPUs (AMD EPYC).", "r²SCAN+rVV10 states of a free atom in the DFT code (1 atoms): 242 s on 8 vCPUs (AMD EPYC).", "r²SCAN+rVV10 single points for the adatom's vibrations in the DFT code, 6 runs (81 atoms): 406 to 2,134 s each on 16 vCPUs (AMD EPYC, AMD EPYC 9755, Intel Xeon).", "PBEsol relaxation of a bulk metal in the DFT code (1 atoms): 7 s on 8 vCPUs (AMD EPYC).", "PBEsol relaxation of a clean slab, 2 runs (80 atoms): 28 to 211 s each on 16 vCPUs (AMD EPYC).", "PBEsol single point of a clean slab, with the search for lower states, in the DFT code (80 atoms): 246 s on 16 vCPUs (AMD EPYC).", "PBEsol states of a free atom in the DFT code (1 atoms): 30 s on 8 vCPUs (AMD EPYC).", "PBEsol points that settle a minimum, and its search for lower states, in the DFT code, 3 runs (81 atoms): 698 to 800 s each on 16 vCPUs (AMD EPYC 9755, Intel Xeon).", "PBEsol points that settle a saddle, and its search for lower states, in the DFT code, 5 runs (81 atoms): 345 to 1,257 s each on 16 vCPUs (AMD EPYC, AMD EPYC 9R45, Intel Xeon).", "RPBE relaxation of a bulk metal in the DFT code (1 atoms): 6 s on 8 vCPUs (AMD EPYC).", "RPBE relaxation of a clean slab, 2 runs (80 atoms): 34 to 251 s each on 16 vCPUs (AMD EPYC).", "RPBE single point of a clean slab, with the search for lower states, in the DFT code (80 atoms): 239 s on 16 vCPUs (AMD EPYC).", "RPBE states of a free atom in the DFT code (1 atoms): 49 s on 8 vCPUs (AMD EPYC).", "RPBE points that settle a minimum, and its search for lower states, in the DFT code, 3 runs (81 atoms): 444 to 871 s each on 16 vCPUs (AMD EPYC, Intel Xeon, Intel Xeon 6975P-C).", "RPBE points that settle a saddle, and its search for lower states, in the DFT code, 5 runs (81 atoms): 642 to 1,750 s each on 16 vCPUs (AMD EPYC, AMD EPYC 9755, Intel Xeon)."]}